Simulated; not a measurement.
{"formula": "Sr2CrO4", "space_group": "I4/mmm", "property": "refractive index and optical absorption", "method": {"name": "r²SCAN+U by independent particles, moved to HSE06's gap, without excitons, local fields, phonons or spin–orbit coupling", "program": "dft", "known_error": "We have no test on magnets, and in our tests on 54 other crystals with direct gaps over 1.2 eV, it missed the refractive index measured below the gap by 3% on average."}, "notes": ["The onsets share the error of HSE06's gap. In our tests on 44 magnetic insulators of 3d metals, HSE06 missed the measured gap, mostly an edge of absorption, by 0.7 eV on average, and was usually too wide.", "The remaining notes are on the crystal's structure and ground state.", "A real form can lie above another if it is made at high pressure or temperature. DFT can also misrank two forms, as r²SCAN puts rutile above anatase, and hcp Co above bcc.", "r²SCAN+U can choose the wrong magnetic order, or give one to a crystal that really has none."], "caution": "Some of these results are doubtful; see the notes after them.", "values": {"refractive_index_at_long_wavelengths": 2.14, "electronic_permittivity": 4.6, "refractive_index_at_589_nm": 2.26, "refractive_index_at_589_nm_by_polarisation": {"across c": 2.24, "along c": 2.31}, "birefringence_at_long_wavelengths": 0.075, "abbe_number": null, "onset_of_direct_absorption_at_1_per_μm_eV": 2.53, "onset_of_direct_absorption_at_10_per_μm_eV": 3.23, "direct_absorption_at_589_nm_per_μm": 0, "efficiency_of_an_ideal_solar_cell_0.5_μm_thick_by_direct_absorption_percent": 6.6}, "structure": {"cell": {"a": 3.838, "c": 12.405}, "sites": [["Sr", "4e", 0, 0, 0.3574], ["Cr", "2a", 0, 0, 0], ["O", "4c", 0, 0.5, 0], ["O", "4e", 0, 0, 0.1553]], "relaxed_in": "r²SCAN+U (U = 1 eV on Cr)", "starting_structure": "a calculated one from the Materials Project"}, "ground_state": {"method": "r²SCAN+U", "program": "dft", "energy_above_hull_meV_per_atom": 8, "magnetic_order": "antiferromagnetic"}, "notes_on_the_results": {"notes": ["Every transition is moved up by 1.73 eV, which makes the least direct gap 2.39 eV, as in HSE06. The band gap in HSE06 is 2.21 eV, and without phonons nothing is absorbed between the two.", "The transition across r²SCAN+U's least direct gap is forbidden or nearly so: its Kane energy 2|p|²/m is under 0.01 eV. No transition at that point up to 3.0 eV higher has a mean Kane energy of 1 eV.", "Some polarisation reaches 1 per μm at 2.49 eV, and at 2.67 eV all of them do, a spread of 0.18 eV. By axis, it is first reached at 2.51 eV across c and 2.67 eV along c.", "Up to 9 eV, the mean ε₂, smoothed, has 7 peaks, of which the lowest in energy and the most prominent are 0.24 at 2.7 eV, 3.7 at 3.8 eV, 4.8 at 6.0 eV and 5.1 at 8.3 eV.", "The mean index rises by 0.1406 from 656 to 486 nm, for an Abbe number of 9.0, which doesn't count, since the crystal absorbs at or near those wavelengths.", "Sunlight (AM1.5G) offers 10.4 mA/cm² above the band gap of 2.21 eV, of which a film 500 nm thick on a mirror, with no reflection at its front, absorbs 3.8. With only the radiative loss of a perfect absorber with that gap, a film's efficiency would be 6.6%. That is as uncertain as the absorption near the edge.", "The shift exceeds the gap that it corrects, so the strength of the absorption near the edge is uncertain. Where that absorption is strong, the index is uncertain too, even at long wavelengths. In a magnet one shift for all transitions is crude, and those within an ion's own shell, which colour many such crystals, are missing.", "The order of its spins splits polarisations that the given structure makes alike, so the spread of the onsets is unsure, and the birefringence may owe something to that order.", "The remaining notes are on the crystal's structure and ground state.", "The crystal lies 8 meV per atom above another structure of this formula, a measured one (COD 1539958) in space group Pna2_1.", "In our tests on oxides of tetravalent or pentavalent Cr, so narrow a gap in r²SCAN with a U was typically a quarter of HSE06's. So it may be several times too narrow, though the only one that we could set against measurement was too wide."]}, "run_times": {"this_property": ["HSE06 single point with band energies (14 atoms, 36 k-points, bands at 3 k-points, spin-polarised): 74 s on 16 vCPUs (AMD EPYC).", "r²SCAN+U single point with independent-particle optics, 2 runs (14 atoms, 200 k-points, spin-polarised): 28 s (1 k-point for the optics, 49 empty bands) and 7.0 min (71 empty bands) on 16 vCPUs.", "Together these used 2.3 vCPU-hours."]}}